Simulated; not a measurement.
{"formula": "Tl6BrCl5", "space_group": "C2/m", "property": "Bader charges", "method": {"name": "r²SCAN+rVV10, with Bader's analysis of the density", "program": "our DFT code", "known_error": "In our tests on over 100 crystals, our DFT code's and VASP's mean charges of an element differed by 0.01 e in the median, and by about 0.3 e at most, in perchlorates, where our DFT code's match a calculation with all the electrons."}, "notes": ["A Bader charge is not an oxidation state: in a salt it's usually smaller, and in an alloy it also counts how the atoms share the space.", "Our own script averages the atoms' charges, and gives any maximum of the density on a bond between two like atoms of a non-metal or metalloid to those atoms.", "The values leave out spin–orbit coupling.", "The remaining notes are on the crystal's structure and ground state.", "Without spin–orbit coupling, the gap in r²SCAN+rVV10 of a halide of Tl or Pb is typically about 10% too narrow.", "With spin–orbit coupling a gap in r²SCAN+rVV10 is usually too narrow, so it needn't be nearer the real one than the gap without."], "structure": {"cell": {"a": 7.804, "b": 13.665, "c": 7.838, "beta": 109.86}, "sites": [["Tl", "4i", 0.2609, 0, 0.7507], ["Tl", "8j", 0.2425, 0.3292, 0.7432], ["Br", "2a", 0, 0, 0], ["Cl", "2d", 0, 0.5, 0.5], ["Cl", "4g", 0, 0.3278, 0], ["Cl", "4h", 0, 0.1583, 0.5]], "relaxed_in": "r²SCAN+rVV10", "starting_structure": "a calculated one from the Alexandria database"}, "values": {"mean_charges_e": {"Tl": 0.72, "Br": -0.66, "Cl": -0.73}, "mean_basin_volumes_Å3": {"Tl": 32.2, "Br": 38.3, "Cl": 32.4}}, "ground_state": {"method": "r²SCAN+rVV10", "program": "our DFT code", "energy_above_hull_meV_per_atom": 39, "magnetic_order": "none"}, "run_times": {"this_property": ["Our DFT code, r²SCAN+rVV10 single point with Bader charges (12 atoms, 108 k-points): 8 s on 16 vCPUs (AMD EPYC)."]}}